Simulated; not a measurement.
{"formula": "HoAs", "space_group": "Fm-3m", "property": "Bader charges", "method": {"name": "r²SCAN, with Bader's analysis of the density", "program": "our DFT code", "known_error": "In our tests on ten compounds of lanthanides with 4f in the core, our DFT code's charge on the lanthanide was 0.03 to 0.08 e higher than VASP's, and no other element's differed by more."}, "notes": ["A Bader charge is not an oxidation state: in a salt it's usually smaller, and in an alloy it also counts how the atoms share the space.", "Our own script averages the atoms' charges, and gives any maximum of the density on a bond between two like atoms of a non-metal or metalloid to those atoms.", "Electrons between the atoms, as in an electride, count as an atom's unless the density has a maximum there.", "The remaining notes are on the crystal's structure and ground state.", "Ho is calculated as trivalent, with its 4f electrons held in the core, so their moment and levels are left out. Its PAW file is pslibrary's, regenerated with an added f projector that was set by agreement with VASP."], "values": {"mean_charges_e": {"Ho": 1.74, "As": -1.74}, "mean_basin_volumes_Å3": {"Ho": 16.3, "As": 31.8}}, "structure": {"cell": {"a": 5.774}, "sites": [["Ho", "4a", 0, 0, 0], ["As", "4b", 0.5, 0.5, 0.5]], "relaxed_in": "r²SCAN", "starting_structure": "a measured one from the Crystallography Open Database"}, "ground_state": {"method": "r²SCAN", "program": "our DFT code", "energy_above_hull_meV_per_atom": 0, "magnetic_order_without_4f_moments": "none"}, "run_times": {"this_property": ["Our DFT code, r²SCAN single point with Bader charges (2 atoms, 16×16×16 k-mesh): 5 s on 4 vCPUs (AMD EPYC)."]}}